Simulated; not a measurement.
{"formula": "KNa2AgO2", "space_group": "Pnnm", "property": "refractive index and optical absorption", "method": {"name": "r²SCAN by independent particles, moved to HSE06's gap, without excitons, local fields, phonons or spin–orbit coupling", "program": "dft", "known_error": "In our tests on 54 crystals with direct gaps over 1.2 eV, it missed the refractive index measured below the gap by 3% on average, while Abbe numbers were about a quarter too high, and absorption near the edge was often only half the measured."}, "notes": ["The onsets share the error of HSE06's gap. In our tests on 80 compounds of Cu or Ag, HSE06 missed the measured gap by 0.35 eV on average, and was usually too narrow.", "The remaining notes are on the crystal's structure and ground state.", "r²SCAN puts Cu's and Ag's filled d levels too high, so such a compound's gap is typically 0.8 to 1.5 eV too narrow, and can close."], "structure": {"cell": {"a": 5.494, "b": 10.142, "c": 3.866}, "sites": [["K", "2a", 0, 0, 0], ["Na", "4g", 0.407, 0.2324, 0], ["Ag", "2c", 0, 0.5, 0], ["O", "4g", 0.2505, 0.6465, 0]], "relaxed_in": "r²SCAN", "starting_structure": "a calculated one, made by putting other elements into a structure from the Materials Project or the Crystallography Open Database and relaxing it with the learned potential PET-OMat"}, "values": {"refractive_index_at_long_wavelengths": 1.84, "electronic_permittivity": 3.38, "refractive_index_at_589_nm": 1.91, "refractive_index_at_589_nm_by_polarisation": {"along a": 1.92, "along b": 1.95, "along c": 1.86}, "birefringence_at_long_wavelengths": 0.082, "birefringence_at_589_nm": 0.09, "abbe_number": 15, "onset_of_direct_absorption_at_1_per_μm_eV": 3.67, "onset_above_band_gap_eV": 0.51, "onset_of_direct_absorption_at_10_per_μm_eV": 4.2, "direct_absorption_at_589_nm_per_μm": 0, "efficiency_of_an_ideal_solar_cell_0.5_μm_thick_by_direct_absorption_percent": 0.8}, "ground_state": {"method": "r²SCAN", "program": "dft", "energy_above_hull_meV_per_atom": 8, "magnetic_order": "none"}, "notes_on_the_results": {"notes": ["Every transition is moved up by 0.99 eV, which makes the least direct gap 3.25 eV, as in HSE06. The band gap in HSE06 is 3.16 eV, and without phonons nothing is absorbed between the two.", "The transition across r²SCAN's least direct gap, at Γ, is forbidden or nearly so: its Kane energy 2|p|²/m is under 0.01 eV. The first transition at that point whose mean Kane energy is 1 eV or more lies 0.90 eV higher.", "Direct absorption that is under 1 per μm, but can still matter in a thick piece, begins at the least direct gap of 3.25 eV.", "The polarisations' onsets lie close together: their spread, from where one reaches 1 per μm to where all do, is 0.03 eV.", "Up to 10 eV, the mean ε₂, smoothed by 0.1 eV, has peaks of 5.9 at 5.4 eV and 2.9 at 7.2 eV.", "Sunlight (AM1.5G) offers 1.2 mA/cm² above the band gap of 3.16 eV, of which a film 500 nm thick on a mirror, with no reflection at its front, absorbs 0.3 by direct transitions. With only the radiative loss of a perfect absorber with that gap, a film's efficiency would be 0.8%."]}, "run_times": {"this_property": ["HSE06 single point with band energies (12 atoms, 64 k-points, bands at 2 k-points): 14 s on 16 vCPUs (AMD EPYC).", "r²SCAN single point with independent-particle optics (12 atoms, 105 k-points, 102 bands, k·p interpolation between the k-points): 46 s on 4 vCPUs (Intel Xeon).", "r²SCAN single point with independent-particle optics (12 atoms, 105 k-points, 1 k-point for the optics, 19 empty bands): 18 s on 4 vCPUs (Intel Xeon).", "Together these used 8.0 vCPU-minutes."]}}